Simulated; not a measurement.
{"formula": "Cd3O2S", "space_group": "Cc", "property": "surface energy and band edges", "of": {"face": "(1 1 0)", "terminations": ["Cd, with S at 0.27 Å beneath it as cut", "S, with Cd at 0.21 Å beneath it as cut"]}, "method": {"name": "r²SCAN on a slab", "program": "dft"}, "notes": ["The cut breaks 7.2 Cd–S (2.51 to 2.55 Å) and 4.8 Cd–O (2.19 to 2.22 Å) bonds per nm², for the two new faces together.", "The slab's two sides differ, so its energy and stress are their means, and any pair of numbers is in the order of the terminations.", "The slab is bare and stoichiometric. A learned potential (PET-OMat) chose its cut.", "The remaining notes are on the crystal's structure and ground state.", "The gap of an oxide of Zn, Cd, In or tetravalent Sn in r²SCAN is often half the real one."], "caution": "Some of these results are doubtful; see the notes after them.", "structure": {"cell": {"a": 6.493, "b": 11.371, "c": 6.449, "beta": 108.76}, "sites": [["Cd", "4a", 0, 0.0804, 0], ["Cd", "4a", 0.0561, 0.2263, 0.5059], ["Cd", "4a", 0.0568, 0.3956, 0.0427], ["O", "4a", 0.4116, 0.2587, 0.6427], ["O", "4a", 0.4101, 0.4185, 0.1387], ["S", "4a", 0.4112, 0.0903, 0.1324]], "relaxed_in": "r²SCAN", "starting_structure": "a calculated one from the Alexandria database", "slab": {"atoms": 36, "thickness_A": 16.2, "surface_cell": {"a": 6.45, "b": 6.55, "gamma": 99.2}}}, "values": {"mean_surface_energy_J_per_m2": null, "ionisation_energy_eV": null, "electron_affinity_eV": null}, "ground_state": {"method": "r²SCAN", "program": "dft", "energy_above_hull_meV_per_atom": 88, "magnetic_order": "none"}, "notes_on_the_results": {"notes": ["As cut, the slab seems to have an electric field inside, from a polar cut or from charge that passes between its sides, and it wasn't relaxed. Another termination of this face needn't have one. Such a field tilts a slab's levels, and makes its energy depend on its thickness. So its figures are unreliable, and none is given as a value."], "on_the_method": {"known_error": "None applies, since it gives no value."}}, "run_times": {"this_property": ["The learned potential PET-OMat, first guess at the structure, which DFT may not use (12 atoms): 10 s on 4 vCPUs (AMD EPYC).", "The learned potential PET-OMat, screening and relaxations of candidate slabs, 4 runs (at most 128 atoms): from 78 s (1 face) to 8.4 min (14 faces) on 16 vCPUs (AMD EPYC), summing to 13 min.", "r²SCAN relaxation in a fixed cell, 6 runs (cell with vacuum): from 20 s (24 atoms, 16 k-points, 4 steps) to 2.7 min (108 atoms, 8 k-points, 4 steps) on 16 vCPUs (AMD EPYC), summing to 8.7 min.", "r²SCAN single point, 18 runs: from 17 s (12 atoms, 180 k-points) to 3.9 min (72 atoms, 42 k-points, cell with vacuum) on 16 vCPUs, summing to 25 min.", "r²SCAN single point, 4 runs: from 20 s (12 atoms, 162 k-points) to 31 s (12 atoms, 175 k-points) on 4 vCPUs (AMD EPYC), summing to 1.7 min.", "r²SCAN single point with band energies, 3 runs (cell with vacuum): from 62 s (36 atoms, 25 k-points, bands at 20 k-points) to 4.3 min (108 atoms, 10 k-points, bands at 11 k-points) on 16 vCPUs (AMD EPYC), summing to 9.2 min.", "r²SCAN single point with band energies, 2 runs (12 atoms, bands at 1 k-point): 14 s (80 k-points) and 17 s (100 k-points) on 4 vCPUs (AMD EPYC).", "HSE06 single point (12 atoms, 80 k-points): 22 s on 16 vCPUs (AMD EPYC).", "HSE06 single point, 3 runs (cell with vacuum): from 51 s (24 atoms, 9 k-points) to 4.0 min (72 atoms, 3 k-points) on 16 vCPUs (AMD EPYC), summing to 8.8 min.", "Together these used 17 vCPU-hours.", "These runs were for 5 cuts of its faces together."]}}